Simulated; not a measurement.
{"formula": "Mg7Si8O22F2", "space_group": "Pnnm", "property": "refractive index and optical absorption", "method": {"name": "r²SCAN by independent particles, moved to HSE06's gap, without excitons, local fields, phonons or spin–orbit coupling", "program": "dft", "known_error": "In our tests on 54 crystals with direct gaps over 1.2 eV, it missed the refractive index measured below the gap by 3% on average, while Abbe numbers were about a quarter too high, and absorption near the edge was often only half the measured."}, "notes": ["The onsets share the error of HSE06's gap. In our tests on 19 crystals other than halides to which it gave over 6 eV, HSE06 missed the measured gap, mostly an edge of absorption, by 0.65 eV on average, and was usually too narrow.", "The remaining notes are on the crystal's structure and ground state.", "The gap in r²SCAN is typically 20 to 30% too narrow, by our tests."], "structure": {"cell": {"a": 5.303, "b": 9.352, "c": 17.848}, "sites": [["Mg", "2a", 0, 0, 0], ["Mg", "4e", 0, 0, 0.1773], ["Mg", "4f", 0, 0.5, 0.2408], ["Mg", "4f", 0, 0.5, 0.4117], ["Si", "8h", 0.1723, 0.2062, 0.3287], ["Si", "8h", 0.1754, 0.2862, 0.0845], ["O", "4g", 0.1453, 0.3453, 0], ["O", "8h", 0.0556, 0.65, 0.1352], ["O", "8h", 0.0639, 0.8448, 0.3803], ["O", "8h", 0.1672, 0.1131, 0.0853], ["O", "8h", 0.1702, 0.3802, 0.3259], ["O", "8h", 0.1824, 0.1218, 0.2511], ["F", "4g", 0.3357, 0.8963, 0]], "relaxed_in": "r²SCAN", "starting_structure": "a calculated one from the Alexandria database"}, "values": {"refractive_index_at_long_wavelengths": 1.56, "electronic_permittivity": 2.43, "refractive_index_at_589_nm": 1.57, "birefringence_at_long_wavelengths": 0.003, "birefringence_at_589_nm": 0.003, "abbe_number": 85, "onset_of_direct_absorption_at_1_per_μm_eV": 7.48, "onset_above_band_gap_eV": 0.57, "onset_of_direct_absorption_at_10_per_μm_eV": 8.61, "direct_absorption_at_589_nm_per_μm": 0, "efficiency_of_an_ideal_solar_cell_0.5_μm_thick_by_direct_absorption_percent": 0.0}, "measured": ["Measured on Mg7Si8O22F2 (cummingtonite, monoclinic): refractive index 1.59 (at 589 nm, middle principal value).", "Measured on Mg7Si8O22F2 (cummingtonite, monoclinic): refractive index 1.598 (at 589 nm, greatest principal value).", "Measured on Mg7Si8O22F2 (cummingtonite, monoclinic): refractive index 1.583 (at 589 nm, least principal value)."], "ground_state": {"method": "r²SCAN", "program": "dft", "energy_above_hull_meV_per_atom": 0, "magnetic_order": "none"}, "notes_on_the_results": {"notes": ["Every transition is moved up by 1.10 eV, which makes the least direct gap 6.91 eV, as in HSE06. That is also its band gap.", "The transition across r²SCAN's least direct gap, at Γ, is weak: its Kane energy 2|p|²/m is 0.37 eV, as a mean over polarisations (1.1 along a, 0.00 along b and 0.00 along c). The first transition at that point whose mean Kane energy is 1 eV or more lies 1.06 eV higher.", "Direct absorption that is under 1 per μm, but can still matter in a thick piece, begins at the least direct gap of 6.91 eV.", "Some polarisation reaches 1 per μm at 7.12 eV, and at 7.65 eV all of them do, a spread of 0.52 eV. By axis, it is first reached at 7.12 eV along a, 7.51 eV along b and 7.65 eV along c.", "Up to 14 eV, the mean ε₂, smoothed by 0.1 eV, has a peak of 3.2 at 12.2 eV."]}, "run_times": {"this_property": ["HSE06 single point with band energies (78 atoms, 6 k-points, bands at 6 k-points): 41 s on 32 vCPUs (AMD EPYC).", "r²SCAN single point with independent-particle optics (78 atoms, 24 k-points, 12-point k-mesh for the optics, 464 bands, k·p interpolation between the k-points): 79 s on 16 vCPUs (AMD EPYC).", "r²SCAN single point with independent-particle optics (78 atoms, 24 k-points, 1 k-point for the optics, 144 empty bands): 62 s on 16 vCPUs (Intel Xeon).", "Together these used 59 vCPU-minutes."]}}